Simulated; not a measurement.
{"formula": "C6H12O12·2H2O", "space_group": "P-1", "property": "orbital make-up of the electronic states", "method": {"name": "r²SCAN+rVV10, with Löwdin's projections of the states", "program": "our DFT code", "known_error": "In our tests on 61 crystals, our DFT code and VASP agreed within 0.05 eV on a centre and 1 point on a share nine times in ten, but another choice of orbitals often changes a share by 10 to 60% of itself, and typically moves a centre by 0.1 eV, or by 0.3 for an early metal's d and 0.7 for a metal's p."}, "notes": ["Our DFT code projects the states on free atoms' orbitals, made orthogonal by Löwdin's method, and our own script averages over energy, so counts and shares are approximate.", "A shell's centre is the mean energy of the middle 80% of its filled states, over all its element's atoms, and its marks are the means around their 10% and 90% points. Its count includes its share of the bonds, so a formally empty shell has one too.", "What a shell has below the lowest energy that is counted, as in the 2s bands of N, O and F, is left out, so its count can be short.", "Energies are from the valence-band top, and states are counted down to −12 eV. A shell may have gaps between its marks, so its centre is a mean and needn't be a level. Weight in a distant band can pull a mark far out, and the centre too.", "The shares of the highest filled and the lowest empty state are means over any states that are degenerate with them. Those within 0.3 eV can differ, since a flatter band nearby can outweigh that state.", "The rest of the states lies in shells that aren't named, such as most elements' outer s, or in no orbital, as between the atoms.", "The remaining notes are on the crystal's structure and ground state.", "In a crystal of molecules, the gap in r²SCAN+rVV10 was typically 35 to 45% narrower than by G₀W₀ in our tests."], "values": {"filled_shells": {"C 2p": {"electrons_per_atom": 2.0, "centre_eV": -6.43, "lower_mark_eV": -9.9, "upper_mark_eV": -1.4}, "H 1s": {"electrons_per_atom": 0.4, "centre_eV": -7.4, "lower_mark_eV": -9.8, "upper_mark_eV": -3.8}, "O 2p": {"electrons_per_atom": 4.8, "centre_eV": -4.16, "lower_mark_eV": -8.6, "upper_mark_eV": -1.3}}, "shares_within_0.3_eV_of_the_valence_band_top_percent": {"O 2p": 67, "C 2p": 27, "H 1s": 2, "the rest": 4}, "shares_within_0.3_eV_of_the_conduction_band_bottom_percent": {"H 1s": 47, "C 2p": 11, "O 2p": 6, "the rest": 36}, "shares_of_the_highest_filled_state_percent": {"O 2p": 67, "C 2p": 28, "H 1s": 1, "the rest": 4}, "shares_of_the_lowest_empty_state_percent": {"H 1s": 49, "C 2p": 10, "O 2p": 5, "the rest": 37}}, "structure": {"cell": {"a": 6.104, "b": 6.85, "c": 7.21, "alpha": 100.69, "beta": 100.41, "gamma": 114.72}, "sites": [["C", "2i", 0.1275, 0.0903, 0.3487], ["C", "2i", 0.1631, 0.0426, 0.6993], ["C", "2i", 0.2503, 0.2082, 0.5735], ["H", "2i", 0.2292, 0.749, 0.8653], ["H", "2i", 0.1593, 0.7715, 0.5471], ["H", "2i", 0.1828, 0.1971, 0.1188], ["H", "2i", 0.2007, 0.4245, 0.7591], ["H", "2i", 0.1821, 0.7053, 0.0621], ["H", "2i", 0.3976, 1.0132, 0.331], ["H", "2i", 0.4483, 0.2304, 0.938], ["H", "2i", 0.4052, 0.5454, 0.3604], ["O", "2i", 0.1822, 0.3783, 0.6179], ["O", "2i", 0.1903, 0.2608, 0.2549], ["O", "2i", 0.2129, 0.9395, 0.2832], ["O", "2i", 0.2515, 0.6665, 0.9585], ["O", "2i", 0.2599, 0.1661, 0.8965], ["O", "2i", 0.2632, 0.8895, 0.6718], ["O", "2i", 0.4891, 0.7089, 0.3835]], "relaxed_in": "r²SCAN+rVV10", "starting_structure": "a measured one from the Crystallography Open Database"}, "ground_state": {"method": "r²SCAN+rVV10", "program": "our DFT code", "energy_above_hull_meV_per_atom": 124, "magnetic_order": "none"}, "run_times": {"this_property": ["Our DFT code, r²SCAN+rVV10 single point with density of states (36 atoms, 100 k-points, 880-point k-mesh for the density of states): 56 s on 16 vCPUs (AMD EPYC)."]}}